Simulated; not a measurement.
{"formula": "RuSi4P4", "space_group": "P1", "property": "point defect", "of": {"defect": "N on P's site", "site": ["P", "1a", 0.7677, 0.6447, 0.5643]}, "method": {"name": "r²SCAN supercell at one k-point, searched from several starting structures in PBEsol, corrected for its size, and set against HSE06's band edges", "program": "VASP 6.6.1, with our DFT code for the band edges and the permittivity, and pydefect 0.10.1 for the correction", "known_error": "This sort of defect wasn't checked systematically, but donors' levels deeper than 0.1 eV were 0.4 eV from measured ones on average, and anion vacancies' 0.6 eV; formation energies were 0.5 eV off for Schottky and Frenkel pairs, nearly all in halides, and a like calculation of neutral oxygen vacancies was 0.8 eV off."}, "notes": ["N₂ is taken as no richer than at 1000 K and 1 bar, and all else is at 0 K.", "An electron that might trap itself beside it wasn't sought. Only the nearest neighbours are listed, so longer bonds may be left out.", "The remaining notes are on the crystal's structure and ground state.", "The gap in r²SCAN is typically 20 to 30% too narrow, by our tests."], "caution": "Some of these results are doubtful; see the notes after them.", "values": {"host_band_gap_eV": 2.24, "stable_charges": [0, -2], "further_charges_may_be_stable": true, "transition_levels": [{"charges": "0/-2", "above_valence_band_eV": 2.03, "below_conduction_band_eV": 0.21}], "formation_energy_with_fermi_level_at_valence_band_top_eV": {"0": 2.12, "-1": 4.15, "-2": 6.18}, "formation_energy_with_fermi_level_in_mid_gap_eV": 2.12, "growth_for_these_energies": {"favours_the_defect": "most", "chemical_potentials_from_elements_at_0_K_eV": {"N": -2.09, "P": -0.39}, "in_equilibrium_with": ["solid RuSi₂ from the Materials Project", "solid Si₃N₄ from the Materials Project", "solid RuP₂ from the Materials Project"]}, "capture_of_a_carrier": {"charge_before": -2, "captures": "hole", "zero_phonon_line_eV": 2.03, "relaxation_energy_eV": 0.75, "mean_phonon_energy_meV": 25, "huang_rhys_factor": 30.3, "classical_barrier_to_nonradiative_capture_eV": 0.55, "emission_peak_if_radiative_eV": 1.28, "emission_width_at_300_K_eV": 0.48}}, "structure": {"cell": {"a": 4.952, "b": 5.652, "c": 6.181, "alpha": 85.5, "beta": 68.24, "gamma": 70.65}, "sites": [["Ru", "1a", 0, 0, 0], ["Si", "1a", 0.2375, 0.3455, 0.4333], ["Si", "1a", 0.3599, 0.5967, 0.8812], ["Si", "1a", 0.6713, 0.777, 0.2267], ["Si", "1a", 0.845, 0.974, 0.6902], ["P", "1a", 0.1609, 0.0181, 0.3199], ["P", "1a", 0.3425, 0.2297, 0.7592], ["P", "1a", 0.6209, 0.4132, 0.1237], ["P", "1a", 0.7677, 0.6447, 0.5643]], "relaxed_in": "r²SCAN", "starting_structure": "a calculated one from the Materials Project"}, "ground_state": {"method": "r²SCAN", "program": "our DFT code", "energy_above_hull_meV_per_atom": 0, "magnetic_order": "none"}, "notes_on_the_results": {"notes": ["Charges from +2 to −2 were calculated, in a supercell of 54 atoms whose images lie 9.6 Å apart. There, at one mean-value k-point, away from Γ, VASP relaxed 18 defect structures with PBEsol, and then, with r²SCAN, the best at each charge that the defect held. A relaxation stops, often at its first step in the second functional, once it is predicted to gain under 4 meV more in the first or 8 meV in the second, and that gain is counted. One that runs out of steps may have up to 50 meV left. The size correction (after Kumagai and Oba) uses a static permittivity of 15.4 to 17.8 by axis. Of three sites it is on the one that is lowest at a charge of 0, by 0.08 and 0.31 eV in PBEsol. Its other charges were started only there, and on another site its levels may differ. Of the four sites that P has, only three were calculated.", "Aligned by the mean electrostatic potential, HSE06's valence-band top lies 0.46 eV below r²SCAN's, and its conduction-band bottom 0.12 eV above r²SCAN's, whose gap is 1.66 eV with the supercell's settings. Unless it is said below, a deep level stays put while those edges move, so its depth changes by that edge's shift.", "The level (0/−2) takes more than one electron at once, but there the charge −1 lies 0.00 eV higher, so near that a negative U isn't shown.", "At a charge of 0, it has 4 Si at 1.92 to 2.07 Å, where P had 4 Si at 2.27 to 2.32 Å. At a charge of −2, it has 3 Si at 1.78 to 1.82 Å, where P had 4 Si at 2.27 to 2.32 Å (of which 1 Si is now 2.88 Å away), and lies 0.7 Å off the site, and one Si atom has moved 0.8 Å towards the defect's site.", "At a charge of −2 the defect can capture a hole from the valence-band top, which frees 2.03 eV. The atoms then move, by 4.4 amu^½ Å in mass-weighted distance, and give 0.75 eV to phonons, so the emission peaks at 1.28 eV. Of that relaxation, 0.02 eV is the correction for the cell's size, mostly for the ions' polarisation beyond it. The motion and its forces are only those within the cell. By the forces that set off that motion, the phonons' mean energy is 25 meV, and so the Huang–Rhys factor is 30. That makes the band 0.32 eV wide at half its height in the cold, and 0.48 eV at 300 K. The two states' parabolas cross 0.55 eV up, which is the classical barrier to capture without light. Any error in HSE06's gap passes into these energies. This capture is at the level (−1/−2), 2.03 eV above the valence-band top and 0.21 eV below the conduction-band bottom. That isn't among the levels above, since the state at a charge of −1 misses being stable by 0.00 eV where it comes nearest. In that state, with one unpaired electron and 53% of the atoms' spin on one Si and one Ru, it has 3 Si at 1.82 to 1.89 Å, where P had 4 Si at 2.27 to 2.32 Å (of which 1 Si is now 2.79 Å away), and lies 0.5 Å off the site. Stiff modes rule the phonons' mean energy, so the Huang–Rhys factor is a lower bound. In our tests in GaN, this method's emission peaks were 0.15 to 0.9 eV too low.", "That near the conduction-band bottom, and at so high a charge, (0/−2) may not lie in the gap at all, given the error of the correction for the cell's size."]}, "run_times": {"this_property": ["Our DFT code, r²SCAN single point (9 atoms, 75 k-points): 9 s on 4 vCPUs (AMD EPYC).", "Our DFT code, HSE06 single point with band energies (9 atoms, 75 k-points, bands at 9 k-points): 2.1 min on 16 vCPUs (AMD EPYC).", "Our DFT code, r²SCAN single point with band energies (9 atoms, 150 k-points, bands at 4 k-points): 15 s on 4 vCPUs (AMD EPYC).", "Our DFT code, r²SCAN DFPT Γ-point phonons, permittivity and Born charges with their ground state (9 atoms, 120 k-points, further k-points of its own for the field's response): 59 s on 16 vCPUs (AMD EPYC).", "pydefect, finite-size charge corrections, 17 runs: 2 to 3 s each on 4 vCPUs (Intel Xeon), summing to 36 s.", "Its runs, timed or not, include those on the perfect crystal, and any on an element, but not those behind its hull of competing phases."]}}